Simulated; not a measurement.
{"formula": "Zr9In2Sn", "space_group": "P4/mmm", "property": "optical response and colour of a metal", "method": {"name": "r²SCAN", "program": "dft", "known_error": "In our tests on 21 metals, its reflectance near 633 nm missed the measured one by 4 percentage points in the median, but by 19 to 28 in copper, TiN and AuAl₂, and in an earlier test by 38 in VN."}, "notes": ["The spectrum is that of independent particles, without local fields or spin–orbit coupling. The free electrons' damping isn't calculated, but taken as 0.1 eV. The transitions between bands are smeared by 0.1 eV, and their lifetimes, which would smooth peaks and dips, are left out.", "A reflectance is a flat surface's at normal incidence, and the colour is that of its mirror reflection in daylight. They and ε are means over polarisations. The film is free-standing and has that mean ε, and the sunlight is AM1.5G. The sphere is far smaller than the wavelength, and a value for a range is a mean over photon energy.", "The lowest plasmon is taken as the first energy at which ε₁ rises through zero with an ε₂ under 2, or under 5 if that zero is sharp. The strongest peak of energy loss can lie far higher. Over 8 eV ε₁ often grazes zero, so the plasmon can be many eV wide, and another zero could have counted. Its energy hasn't been tested against measurement."], "structure": {"cell": {"a": 4.467, "c": 13.376}, "sites": [["Zr", "1a", 0, 0, 0], ["Zr", "2e", 0, 0.5, 0.5], ["Zr", "2g", 0, 0, 0.3335], ["Zr", "4i", 0, 0.5, 0.1657], ["In", "2h", 0.5, 0.5, 0.3333], ["Sn", "1c", 0.5, 0.5, 0]], "relaxed_in": "r²SCAN", "starting_structure": "a guess, made by putting other elements into another crystal's structure, and relaxing or resizing it with learned potentials"}, "values": {"unscreened_plasma_energy_of_free_electrons_eV": 3.38, "least_unscreened_plasma_energy_over_polarisations_eV": 3.23, "polarisation_of_plasmon_and_onset": "none, as they are those of the mean ε", "lowest_plasmon_eV": 15.77, "interband_onset_eV": null, "reflectance_percent": {"450 nm": 54, "550 nm": 56, "633 nm": 57, "650 nm": 58}, "permittivity_at_633_nm": {"ε1": -3.0, "ε2": 20}, "interband_ε2": {"0.5 eV": 79, "0.75 eV": 64, "1 eV": 47, "1.25 eV": 37, "1.5 eV": 29, "2 eV": 20, "3 eV": 14, "5 eV": 6.0}, "plasmonic_quality_−ε1/ε2_at_633_nm": 0.15, "colour_CIELAB": {"L*": 79, "a*": 0, "b*": 2, "C*": 2}, "sunlight_absorbed_by_an_opaque_piece_percent": 38, "daylight_through_a_10_nm_film_percent": 22, "width_of_hyperbolic_range_eV": 0.0, "absorption_of_a_small_sphere_in_water_um2_per_um3": {"400 to 700 nm": 16, "700 to 1350 nm": 4.6}, "mean_interband_ε2_from_800_to_2500_nm": 49}, "ground_state": {"method": "r²SCAN", "program": "dft", "energy_above_hull_meV_per_atom": 10, "magnetic_order": "none"}, "notes_on_the_results": {"notes": ["The free electrons' plasma energy is 3.38 eV (3.5 across c and 3.2 along c). The mean ε₁ first rises through zero at 5.19 eV, but with an ε₂ of 6.3 that is too damped to count as a plasmon. The lowest zero that is sharp, or has little loss, is the plasmon at 15.77 eV.", "Up to 8 eV, the mean ε₂ of the transitions between bands has a local peak of 9.2 at 6.7 eV. It is already over 1 at 0.3 eV, the lowest energy that is looked at, so no onset is given. A clear window, in which it stays under 1 just above the plasmon, is looked for only where the plasmon lies under 5 eV.", "Between 0.5 and 5 eV, a small sphere of it in water absorbs with its most prominent peak at 4.92 eV, where its cross-section for each volume is 81 μm² per μm³ and ε is −1.9 + 6.0i. The sphere's plasmon needs ε₁ near −3.5 and a small ε₂.", "From 5.18 eV to 5.28 eV, ε₁ is negative for one polarisation and positive for another. But to count as hyperbolic it has to be larger in size than ε₂ in both, and no such range is 0.05 eV wide. Within that stretch it comes nearest at 5.20 eV, where ε is 0.16 + 6.4i across c and −0.18 + 6.3i along c."]}, "run_times": {"this_property": ["r²SCAN single point with independent-particle optics (12 atoms, 256 k-points, 128-point k-mesh for the optics, 196 bands, k·p interpolation between the k-points): 2.2 min on 4 vCPUs (AMD EPYC)."]}}